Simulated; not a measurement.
{"formula": "Y3RhIn3Sn2", "space_group": "P-62m", "property": "Mössbauer parameters", "of": {"nucleus": "119Sn"}, "method": {"name": "r²SCAN", "program": "dft", "known_error": "In our tests its isomer shifts missed 27 measured ones by 0.12 mm/s on average, and its splittings were typically a quarter off, and too large for tin(II)."}, "notes": ["The parameters are for atoms at rest. Velocities are for the γ ray of 23.87 keV. The splitting has the sign of eQVzz, for the excited level's tabulated quadrupole moment Q of −132 mb (Stone, IAEA, INDC(NDS)-0833, 2021).", "The isomer shift is against CaSnO₃ or SnO₂, from the density at the nucleus by a straight line that is fitted to the measured shifts of 27 sites. How well it ranks similar crystals hasn't been tested.", "Spin–orbit coupling is left out, which can move the gradients at and beside In and Sn. In our tests it moved some heavy elements' by next to nothing, and Bi's in Bi₂Se₃ by over half."], "structure": {"cell": {"a": 7.525, "c": 4.407}, "sites": [["Y", "3f", 0.3914, 0, 0], ["Rh", "1a", 0, 0, 0], ["In", "3g", 0.766, 0, 0.5], ["Sn", "2d", "1/3", "2/3", 0.5]], "relaxed_in": "r²SCAN", "starting_structure": "a calculated one from the Alexandria database"}, "values": {"sites": {"Sn": {"isomer_shift_mm_per_s": 1.78, "quadrupole_splitting_mm_per_s": 1.24, "Vzz_1e21_V_per_m2": -15.0, "asymmetry": 0, "Vzz_axis": "along c"}}}, "ground_state": {"method": "r²SCAN", "program": "dft", "energy_above_hull_meV_per_atom": 0, "magnetic_order": "none"}, "notes_on_the_results": {"notes": ["By Löwdin's projections, Sn's valence shell holds 1.26 s and 3.09 p electrons, of which the p orbital along the axis of Vzz holds 1.18 electrons, and the two across it 0.96 each on average. These counts move charge from anions to cations, so they compare only between sites with like neighbours, and to about 0.03 electron. In our tests such counts followed large changes of a gradient, but not always those of about 10%. In a few test crystals an s electron was worth about +3.6 mm/s of shift, and a p electron −0.4."]}, "run_times": {"this_property": ["r²SCAN single point with electric field gradients (9 atoms, 2,299 k-points): 19 s on 16 vCPUs (AMD EPYC).", "r²SCAN single point with electric field gradients (9 atoms, 1,215 k-points): 45 s on 4 vCPUs (AMD EPYC).", "r²SCAN single point (9 atoms, 539 k-points): 34 s on 4 vCPUs (AMD EPYC).", "Together these used 10 vCPU-minutes."]}}